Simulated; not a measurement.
{"material": "amorphous C₅₁H₄₉ at 1.536 g/cm³", "family": "covalent amorphous films", "design": {"base": "C", "second": "H", "second_percent": 49, "third": null, "third_percent": 0, "fourth": null, "fourth_percent": 0, "packing": 68}, "nominal_atomic_percent": {"C": 51.0, "H": 49.0}, "method": "One cell of this glass, which learned potentials quenched from the melt and DFT then relaxed. One cell's values scatter about the glass's. Springs hindered gas molecules from forming while it was hot, and where there is Si they also hinder any O from bonding to C or H. The density is an input. So fast a quench leaves far more dangling bonds than a real film has, and the composition may really crystallise or unmix. VASP then calculated the cells in r²SCAN+rVV10 at one k-point, without spin. A learned potential proposes how the ions follow a strain or a field, and directions in which it slides are pinned. That can leave one cell's modulus a fifth too high. The moduli are Voigt's averages, an upper bound. Neighbours are counted within 0.4 Å of the sum of their covalent radii but not across four-membered rings, and their means are over the atoms other than hydrogen. The mean bond length averages each kind of bond's median, and leaves out bonds to hydrogen. The formation energy is from the elements' crystals and molecules, with no correction. The electrons' responses are plain r²SCAN's. The spectrum is of independent electrons on a finer mesh, with the empty bands raised by HSE06's shift. The index is at 633 nm, from ε∞ in a finite field, with that spectrum's dispersion.", "check_against_measurements": {"summary": "Against measurements on deposited films, at their measured densities, this method's mean error, and its root-mean-square error in a change, were: Young's modulus 15% high and 31% (9 cases, and 4 with no value); index 31% high and 76% (10 cases, and 7 with no value); dielectric constant κ 4% low and 23% (13 cases, and 1 with no value). Over amorphous materials of all sorts, they were 1% high and 2% for 50 bond lengths, and 1% high and 13% for 53 coordination numbers. The index did no better than predicting no change. No formation energy or thermal conductivity was compared.", "properties": {"Young's modulus": {"bar": "missed, with an error in a change of 31%, against a bar of 22% and 143% for predicting no change", "least_change_taken_as_resolved": "37%"}, "dielectric constant κ": {"bar": "missed, with an error in a change of 23%, against a bar of 15% and 40% for predicting no change", "least_change_taken_as_resolved": "27%"}, "mean bond length": {"bar": "missed, with an error in a change of 2.7% among films, against a bar of 2% and 22% for predicting no change", "least_change_taken_as_resolved": "4%"}, "mean coordination number": {"bar": "missed, with an error in a change of 13% (15% among films), against a bar of 10% and 69% for predicting no change", "least_change_taken_as_resolved": "17%"}}, "failed": {"refractive index": "an error in a change of 76%, against a bar of 3.5% and 18% for predicting no change"}}, "atoms_in_the_cell": {"C": 77, "H": 74}, "density_g_per_cm3": 1.536, "youngs_modulus_gpa": 42.193, "mean_coordination": 3.299, "mean_bond_length_angstrom": 1.448, "formation_energy_ev_per_atom": 0.081, "pressure_gpa": 4.481, "bulk_modulus_gpa": 46.842, "shear_modulus_gpa": 15.628, "failures": [], "structure_from_the_learned_potential": {"cubic_cell_side_angstrom": 10.261, "positions_angstrom": {"C": [[8.243, 3.049, 6.65], [0.56, 0.454, 5.754], [6.063, 0.871, 3.275], [0.6, 7.498, 8.462], [7.206, 1.557, 3.126], [8.985, 6.939, 0.986], [7.13, 4.598, 8.948], [5.38, 4.846, 1.197], [0.151, 2.662, 7.913], [2.269, 10.077, 2.386], [1.579, 3.216, 0.367], [6.552, 6.965, 1.389], [2.225, 4.044, 9.733], [8.361, 4.492, 6.784], [9.975, 1.573, 5.721], [1.153, 10.058, 4.619], [5.265, 3.429, 0.748], [6.118, 7.806, 6.492], [2.417, 5.364, 10.151], [2.536, 3.627, 8.343], [5.252, 7.575, 7.691], [1.218, 5.087, 4.277], [7.038, 2.434, 6.452], [5.737, 3.031, 6.166], [1.778, 0.464, 3.612], [1.04, 7.376, 7.118], [8.164, 1.263, 0.282], [6.472, 5.673, 0.868], [7.262, 3.039, 3.355], [3.434, 9.614, 9.218], [0.117, 8.694, 8.921], [6.522, 8.848, 4.321], [5.335, 1.055, 8.505], [5.446, 9.004, 2.152], [8.967, 1.259, 1.417], [5.666, 8.55, 5.335], [1.885, 6.184, 5.108], [7.833, 5.206, 7.774], [1.067, 8.566, 6.363], [6.978, 0.929, 6.511], [7.748, 7.773, 1.05], [8.153, 7.224, 5.247], [2.906, 0.749, 9.359], [4.878, 9.67, 1.01], [6.381, 0.409, 7.732], [2.126, 1.9, 3.811], [4.301, 9.143, 5.283], [8.636, 1.826, 9.385], [7.938, 6.702, 7.732], [4.389, 6.724, 2.35], [7.961, 8.475, 4.423], [3.447, 5.919, 5.354], [0.051, 9.818, 8.11], [4.383, 5.387, 1.987], [6.0, 9.659, 3.192], [8.415, 3.838, 2.787], [1.679, 7.475, 4.354], [8.433, 0.793, 2.72], [9.908, 2.395, 9.253], [7.522, 5.3, 10.214], [1.398, 3.068, 7.567], [7.367, 7.28, 6.498], [5.476, 7.525, 2.061], [3.931, 0.48, 8.323], [1.305, 6.2, 6.471], [10.148, 7.529, 1.441], [8.787, 5.793, 0.16], [9.519, 2.343, 6.767], [0.585, 9.784, 6.841], [1.209, 7.143, 1.137], [3.93, 4.479, 5.29], [4.23, 9.021, 0.025], [1.488, 5.854, 0.807], [0.444, 2.424, 0.171], [1.317, 8.618, 4.976], [10.208, 1.814, 1.332], [5.333, 4.259, 5.787]], "H": [[1.598, 3.018, 6.503], [8.278, 4.892, 3.03], [10.024, 8.516, 1.88], [7.464, 7.133, 8.607], [8.421, 8.321, 3.452], [3.563, 0.444, 7.305], [7.299, 3.187, 4.429], [1.777, 3.414, 1.413], [2.935, 4.482, 7.791], [8.019, 1.756, 8.508], [3.636, 8.794, 6.06], [4.903, 0.493, 1.044], [3.052, 0.415, 1.943], [4.762, 3.362, 10.044], [9.847, 0.433, 8.493], [9.23, 0.818, 3.455], [8.522, 9.299, 4.882], [7.307, 3.526, 8.97], [3.346, 2.888, 8.332], [9.212, 7.06, 5.446], [9.365, 3.525, 3.218], [3.831, 8.934, 4.33], [1.26, 2.55, 3.907], [2.678, 2.016, 4.746], [6.028, 5.089, 5.731], [2.669, 9.085, 2.565], [1.095, 4.184, 4.87], [3.895, 4.142, 4.248], [5.648, 8.06, 8.582], [3.262, 3.807, 5.826], [4.659, 2.859, 1.454], [6.777, 9.737, 8.107], [4.949, 2.278, 6.121], [3.666, 6.324, 6.338], [6.236, 2.947, 0.658], [6.419, 0.599, 5.613], [1.792, 4.851, 3.382], [1.486, 9.981, 1.627], [8.497, 3.77, 1.709], [0.61, 6.627, 9.087], [7.184, 0.806, 0.321], [1.9, 0.923, 9.018], [4.032, 6.512, 4.656], [9.59, 5.371, 9.83], [6.31, 3.479, 3.062], [4.215, 7.938, 0.073], [7.609, 8.225, 0.053], [1.104, 5.257, 6.961], [5.283, 2.125, 8.295], [8.151, 10.014, 2.628], [1.946, 7.924, 1.005], [8.992, 4.989, 6.054], [4.355, 10.234, 5.356], [5.143, 1.415, 3.493], [0.741, 5.141, 1.129], [6.048, 4.717, 8.824], [0.23, 5.419, 3.961], [3.052, 6.038, 9.586], [8.988, 6.986, 7.779], [7.856, 8.612, 1.72], [9.992, 8.78, 9.92], [4.241, 7.937, 7.57], [3.545, 4.761, 2.258], [7.962, 0.477, 6.376], [1.758, 7.402, 3.281], [2.743, 2.274, 2.995], [5.555, 0.943, 9.566], [2.766, 8.921, 8.724], [3.201, 1.312, 10.232], [0.541, 1.886, 2.221], [7.805, 6.374, 4.644], [9.491, 1.786, 4.778], [3.527, 7.157, 2.825], [5.207, 6.507, 7.918]]}}, "structure_relaxed_by_dft": {"cubic_cell_side_angstrom": 10.261, "positions_angstrom": {"C": [[8.187, 3.025, 6.633], [0.52, 0.462, 5.704], [6.051, 0.931, 3.326], [0.616, 7.544, 8.478], [7.199, 1.607, 3.147], [9.033, 6.96, 0.973], [7.14, 4.592, 8.949], [5.402, 4.897, 1.209], [0.099, 2.63, 7.913], [2.313, 10.062, 2.374], [1.587, 3.187, 0.353], [6.588, 7.012, 1.361], [2.226, 4.027, 9.697], [8.302, 4.468, 6.737], [9.983, 1.6, 5.664], [1.132, 10.049, 4.564], [5.262, 3.474, 0.768], [6.088, 7.761, 6.501], [2.435, 5.343, 10.084], [2.516, 3.582, 8.302], [5.218, 7.474, 7.696], [1.141, 5.094, 4.31], [7.0, 2.371, 6.462], [5.684, 2.929, 6.138], [1.792, 0.457, 3.584], [1.035, 7.408, 7.126], [8.129, 1.217, 0.285], [6.498, 5.708, 0.862], [7.284, 3.098, 3.355], [3.454, 9.624, 9.234], [0.102, 8.742, 8.913], [6.484, 8.883, 4.362], [5.277, 1.144, 8.549], [5.504, 9.057, 2.154], [8.937, 1.251, 1.423], [5.625, 8.537, 5.353], [1.879, 6.18, 5.11], [7.825, 5.186, 7.757], [1.001, 8.574, 6.33], [7.04, 0.875, 6.655], [7.797, 7.804, 1.019], [8.131, 7.237, 5.222], [2.861, 0.73, 9.423], [4.938, 9.715, 1.001], [6.267, 0.395, 7.776], [2.198, 1.887, 3.793], [4.26, 9.143, 5.327], [8.604, 1.777, 9.384], [7.942, 6.682, 7.712], [4.432, 6.794, 2.357], [7.941, 8.504, 4.435], [3.441, 5.864, 5.293], [0.03, 9.859, 8.092], [4.405, 5.456, 1.999], [5.988, 9.711, 3.23], [8.455, 3.868, 2.772], [1.68, 7.466, 4.34], [8.409, 0.81, 2.737], [9.87, 2.377, 9.259], [7.554, 5.313, 10.206], [1.34, 3.059, 7.545], [7.345, 7.264, 6.49], [5.531, 7.583, 2.05], [3.893, 0.536, 8.369], [1.368, 6.223, 6.506], [10.201, 7.541, 1.419], [8.816, 5.804, 0.138], [9.466, 2.301, 6.763], [0.536, 9.798, 6.804], [1.265, 7.137, 1.11], [3.873, 4.398, 5.239], [4.287, 9.05, 0.026], [1.523, 5.843, 0.764], [0.418, 2.432, 0.171], [1.273, 8.615, 4.926], [10.177, 1.815, 1.331], [5.283, 4.149, 5.718]], "H": [[1.502, 3.05, 6.471], [8.339, 4.929, 3.018], [10.087, 8.532, 1.864], [7.486, 7.115, 8.599], [8.384, 8.36, 3.452], [3.533, 0.504, 7.345], [7.33, 3.259, 4.429], [1.858, 3.333, 1.397], [2.936, 4.434, 7.748], [7.999, 1.688, 8.501], [3.604, 8.782, 6.114], [4.936, 0.54, 1.042], [3.16, 0.352, 1.986], [4.754, 3.41, 10.062], [9.878, 0.489, 8.495], [9.209, 0.825, 3.474], [8.504, 9.33, 4.905], [7.291, 3.513, 8.988], [3.302, 2.817, 8.283], [9.193, 7.065, 5.415], [9.405, 3.536, 3.201], [3.769, 8.954, 4.375], [1.408, 2.627, 3.677], [2.581, 2.006, 4.811], [5.989, 4.974, 5.63], [2.629, 9.035, 2.556], [1.058, 4.17, 4.884], [3.803, 4.054, 4.199], [5.636, 7.871, 8.625], [3.194, 3.757, 5.804], [4.647, 2.916, 1.482], [6.453, 9.634, 8.088], [4.896, 2.171, 6.147], [3.73, 6.286, 6.254], [6.226, 2.967, 0.682], [6.83, 0.28, 5.746], [1.642, 4.895, 3.359], [1.565, 10.038, 1.569], [8.536, 3.796, 1.692], [0.659, 6.681, 9.114], [7.157, 0.74, 0.326], [1.836, 0.868, 9.112], [4.01, 6.415, 4.544], [9.627, 5.383, 9.811], [6.343, 3.555, 3.043], [4.286, 7.965, 0.075], [7.675, 8.244, 0.007], [1.28, 5.287, 7.045], [5.267, 2.202, 8.284], [8.096, 10.037, 2.659], [2.013, 7.912, 0.966], [8.879, 4.965, 5.958], [4.328, 10.235, 5.423], [5.142, 1.475, 3.59], [0.766, 5.133, 1.084], [6.056, 4.736, 8.832], [0.13, 5.438, 4.078], [3.065, 6.019, 9.506], [8.992, 6.96, 7.747], [7.906, 8.659, 1.674], [9.997, 8.847, 9.922], [4.217, 7.883, 7.604], [3.555, 4.841, 2.272], [8.111, 0.596, 6.846], [1.798, 7.372, 3.269], [2.987, 2.159, 3.087], [5.521, 1.09, 9.614], [2.805, 8.913, 8.734], [3.153, 1.276, 0.048], [0.509, 1.886, 2.226], [7.772, 6.388, 4.614], [9.628, 1.931, 4.693], [3.58, 7.248, 2.835], [5.125, 6.393, 7.847]]}}, "run_times": ["melt and quenches on learned NEPs in LAMMPS, and an anneal on PET-MAD-S 1.6, 6 runs (151 atoms): 5,554 to 8,359 s each on 4 vCPUs (AMD EPYC, Intel Xeon).", "r²SCAN+rVV10 relaxation in VASP, 5 runs (151 atoms): 821 to 4,385 s each on 16 vCPUs (AMD EPYC, Intel Xeon).", "r²SCAN response to a field in VASP, with no result, 3 runs: 93 to 496 s each on 16 vCPUs (AMD EPYC, Intel Xeon).", "r²SCAN+rVV10 elastic constants in VASP, 5 runs (151 atoms): 1,121 to 4,641 s each on 16 vCPUs (AMD EPYC, Intel Xeon).", "HSE06 levels in VASP, 4 runs (151 atoms): 91 to 674 s each on 16 vCPUs (AMD EPYC, Intel Xeon).", "r²SCAN optical spectrum in VASP, 4 runs (151 atoms): 433 to 2,294 s each on 16 vCPUs (AMD EPYC, Intel Xeon).", "r²SCAN response to a field in VASP (151 atoms): 1,604 s on 16 vCPUs (AMD EPYC).", "r²SCAN+rVV10 force constants in VASP (151 atoms): 786 s on 16 vCPUs (AMD EPYC)."]}